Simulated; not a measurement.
{"formula": "Y3PTe2", "space_group": "C2/m", "property": "Bader charges", "method": {"name": "r²SCAN+rVV10, with Bader's analysis of the density", "program": "our DFT code", "known_error": "In our tests on over 100 crystals, our DFT code's and VASP's mean charges of an element differed by 0.01 e in the median, and by about 0.3 e at most, in perchlorates, where our DFT code's match a calculation with all the electrons."}, "notes": ["Sites are numbered by element in the order of the structure's list, and are given only where an element's atoms differ by 0.05 e or more.", "A Bader charge is not an oxidation state: in a salt it's usually smaller, and in an alloy it also counts how the atoms share the space.", "Our own script averages the atoms' charges, and gives any maximum of the density on a bond between two like atoms of a non-metal or metalloid to those atoms.", "Electrons between the atoms, as in an electride, count as an atom's unless the density has a maximum there.", "The values leave out spin–orbit coupling."], "values": {"mean_charges_e": {"Y": 1.7, "P": -2.18, "Te": -1.46}, "charges_of_unlike_sites_e": {"Te1": -1.53, "Te2": -1.44, "Te3": -1.44}, "mean_basin_volumes_Å3": {"Y": 16.4, "P": 32.2, "Te": 39.7}}, "structure": {"cell": {"a": 7.272, "b": 12.576, "c": 7.442, "beta": 108.98}, "sites": [["Y", "4i", 0.2875, 0, 0.7867], ["Y", "8j", 0.2473, 0.3209, 0.7811], ["P", "4g", 0, 0.332, 0], ["Te", "2a", 0, 0, 0], ["Te", "2d", 0, 0.5, 0.5], ["Te", "4h", 0, 0.1587, 0.5]], "relaxed_in": "r²SCAN+rVV10", "starting_structure": "a calculated one from the Alexandria database"}, "ground_state": {"method": "r²SCAN+rVV10", "program": "our DFT code", "energy_above_hull_meV_per_atom": 12, "magnetic_order": "none"}, "run_times": {"this_property": ["Our DFT code, r²SCAN+rVV10 single point with Bader charges (12 atoms, 288 k-points): 22 s on 16 vCPUs (AMD EPYC)."]}}